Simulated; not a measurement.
{"formula": "Zr5FeSb2", "space_group": "I4/mcm", "property": "orbital make-up of the electronic states", "method": {"name": "r²SCAN, with Löwdin's projections of the states", "program": "our DFT code", "known_error": "In our tests on 61 crystals, our DFT code and VASP agreed within 0.05 eV on a centre and 1 point on a share nine times in ten, but another choice of orbitals often changes a share by 10 to 60% of itself, and typically moves a centre by 0.1 eV, or by 0.3 for an early metal's d and 0.7 for a metal's p."}, "notes": ["Our DFT code projects the states on free atoms' orbitals, made orthogonal by Löwdin's method, and our own script averages over energy, so counts and shares are approximate.", "A shell's centre is the mean energy of the middle 80% of its filled states, over all its element's atoms, and its marks are the means around their 10% and 90% points. Its count includes its share of the bonds, so a formally empty shell has one too.", "Energies are from the Fermi level, and states are counted down to −12 eV, or −17 for Zr 4d, Sb 5s and Sb 5p. A shell may have gaps between its marks, so its centre is a mean and needn't be a level. Weight in a distant band can pull a mark far out, and the centre too.", "Densities of states are of both spins, and are converged to about 5%, except beside narrow peaks and in dips. Those at the Fermi level are averaged over about 0.1 eV, so beside a steep edge they take in its tail.", "The rest of the states lies in shells that aren't named, such as most elements' outer s, or in no orbital, as between the atoms. Most metals' empty p shells aren't projected on, so their neighbours' counts and shares take in part of that weight.", "These states are calculated without spin–orbit coupling, which would split Sb 5p.", "The remaining notes are on the crystal's structure and ground state.", "r²SCAN puts the magnetic metals Cr, Fe and Co too low in energy beside many of their compounds, so one that has been made can seem unstable, most of all where that element is among its competing phases.", "r²SCAN can give a metal moments that are too large, or that the real one lacks, and can choose the wrong order."], "structure": {"cell": {"a": 11.107, "c": 5.522}, "sites": [["Zr", "4b", 0, 0.5, 0.25], ["Zr", "16k", 0.0747, 0.2076, 0], ["Fe", "4a", 0, 0, 0.25], ["Sb", "8h", 0.1633, 0.6633, 0]], "relaxed_in": "r²SCAN", "starting_structure": "a guess, made by putting other elements into a structure that a learned potential had relaxed, and scaling its cell"}, "values": {"filled_shells": {"Zr 4d": {"electrons_per_atom": 3.2, "centre_eV": -1.67, "lower_mark_eV": -4.6, "upper_mark_eV": -0.3}, "Fe 3d": {"electrons_per_atom": 6.6, "centre_eV": -2.72, "lower_mark_eV": -3.8, "upper_mark_eV": -0.8}, "Sb 5s": {"electrons_per_atom": 1.5, "centre_eV": -10.22, "lower_mark_eV": -10.8, "upper_mark_eV": -8.3}, "Sb 5p": {"electrons_per_atom": 3.7, "centre_eV": -3.61, "lower_mark_eV": -5.0, "upper_mark_eV": -1.9}}, "states_at_the_fermi_level_per_eV_per_atom": 0.81, "mean_states_per_eV_per_atom_in_ranges_from_the_fermi_level": {"−1.5 to 0 eV": 1.05, "−0.3 to 0 eV": 0.99, "0 to 0.3 eV": 0.68, "0 to 1.5 eV": 0.78}, "shares_at_the_fermi_level_percent": {"Zr 4d": 76, "Fe 3d": 11, "Sb 5p": 3, "the rest": 10}, "states_at_the_fermi_level_per_eV_per_atom_of_its_element": {"Zr 4d": 0.98, "Fe 3d": 0.7, "Sb 5s": 0.011, "Sb 5p": 0.11}}, "ground_state": {"method": "r²SCAN", "program": "our DFT code", "energy_above_hull_meV_per_atom": 25, "magnetic_order": "ferromagnetic"}, "notes_on_the_results": {"notes": ["Within 1.5 eV of the Fermi level the density of states, per eV and atom and averaged over about 0.1 eV, is highest (1.33) at −0.75 eV. It stays above half of that from −1.73 to +0.13 eV, which reaches beyond those 1.5 eV. Within 1.5 eV of the Fermi level it is lowest (0.58) at +1.35 eV."]}, "run_times": {"this_property": ["Our DFT code, r²SCAN single point with density of states (16 atoms, 7×7×7 k-mesh, 13×13×13 k-mesh for the density of states, spin-polarised): 2.4 min on 16 vCPUs (AMD EPYC)."]}}